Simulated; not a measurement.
{"material": "PtSeTe on MoSe₂", "family": "stacked monolayers of transition-metal dichalcogenides", "design": {"first": "MoSe2", "second": "PtSeTe"}, "what": "The band offsets of one monolayer on another. The barrier for an electron is the second sheet's conduction edge less the first's, and for a hole the first's valence edge less the second's. Where a sheet's two faces are of different elements, the one named last faces the other sheet. A polar sheet's free structure may be given either way up. No sheet's stability was tested. Structures are Cartesian, in Å.", "method": "Each free sheet is relaxed in r²SCAN+rVV10 within its structure type, after a rough relaxation in PBEsol. Its band edges against the vacuum are HSE06's, with r²SCAN's shift by spin–orbit coupling. A slightly strained common cell, relaxed in r²SCAN+rVV10, adds the dipole that joining makes. It stands for a twisted or incommensurate stack, on which the spacing and binding depend. The sheets' mixing of states and screening of each other are left out, as are excitons, and an alloy is one ordered cell. All is in VASP, without spin polarisation.", "check_against_measurements": {"summary": "Five measured barriers for electrons, all between dichalcogenides of Mo, W or Pt, were missed by 0.07 eV on average, and the difference between two that share a sheet by 0.13 eV, against 0.29 for predicting no change. Three are differences of excitons' energies that neglect their binding, so are probably too small (Baranowski 2017, Catanzaro 2023, Zhao 2024), one is converted from a valence offset (Li 2021, with Goryca 2019's gaps), and the only one from tunnelling spectra was missed by 0.26 eV (Zhang 2025). No polar sheet, no sheet of Zr, Hf or Pd, and no gap or binding energy was checked.", "properties": {"barrier for electrons": {"bar": "missed, with only five measured junctions and four independent changes, where it asks for six of each (their error in a change was 0.13 eV, against 0.29 for predicting none)", "least_change_taken_as_resolved": "0.3 eV"}}, "failed": {"barrier for holes": "an error in a change of 1.12 eV, against a bar of 0.35 and 1.07 for predicting no change, mostly through three doubtful measurements among nine"}}, "caution": "Some of these results are doubtful; see the notes after them.", "first": {"name": "MoSe2", "formula": "MoSe2", "structure_type": "trigonal prisms, like MoS₂", "edges_against_the_facing_vacuum_eV": {"r2SCAN": {"valence": -5.551, "conduction": -3.987}, "HSE06": {"valence": -5.744, "conduction": -3.84}, "HSE06_with_spin_orbit_shift": {"valence": -5.643, "conduction": -3.849}}, "edges_in_this_cell's_zone": ["K", "K"], "gap_eV": 1.795, "least_direct_gap_eV": 1.795, "vacuum_rise_from_far_to_facing_side_eV": 0.0, "before_relaxing": {"symbols": ["Se", "Mo", "Se"], "cell": [[3.3536, 0.0, 0.0], [-1.6768, 2.904303, 0.0], [0.0, 0.0, 17.349461]], "positions": [[-0.0, 1.936202, 7.0], [0.0, 0.0, 8.674731], [-0.0, 1.936202, 10.349461]]}, "relaxed": {"symbols": ["Se", "Mo", "Se"], "cell": [[3.307754, 0.0, 0.0], [-1.653877, 2.864599, 0.0], [0.0, 0.0, 17.318361]], "positions": [[-0.0, 1.909733, 7.0], [-0.0, 0.0, 8.65918], [-0.0, 1.909733, 10.318361]]}}, "second": {"name": "PtSeTe", "formula": "PtTeSe", "structure_type": "octahedra, like CdI₂", "edges_against_the_facing_vacuum_eV": {"r2SCAN": {"valence": -4.976, "conduction": -3.849}, "HSE06": {"valence": -5.115, "conduction": -3.682}, "HSE06_with_spin_orbit_shift": {"valence": -4.844, "conduction": -3.713}}, "edges_in_this_cell's_zone": ["Γ", "0.82 Å⁻¹ from Γ"], "gap_eV": 1.131, "least_direct_gap_eV": 1.656, "vacuum_rise_from_far_to_facing_side_eV": -0.883, "before_relaxing": {"symbols": ["Se", "Pt", "Te"], "cell": [[3.6608, 0.0, 0.0], [-1.8304, 3.170346, 0.0], [0.0, 0.0, 17.188142]], "positions": [[-0.0, 2.113564, 7.0], [0.0, 0.0, 8.444454], [1.8304, 1.056782, 10.188142]]}, "relaxed": {"symbols": ["Se", "Pt", "Te"], "cell": [[3.832608, 0.0, 0.0], [-1.916304, 3.319136, 0.0], [0.0, 0.0, 16.727501]], "positions": [[-0.0, 2.212757, 7.0], [-0.0, 0.0, 8.309944], [1.916304, 1.106379, 9.727501]]}}, "alignment": "type II, with electrons in MoSe₂ and holes in PtSeTe, 1.06 eV apart", "barriers_from_first_into_second_eV": {"electron": 0.071, "hole": -0.734}, "stack": {"principal_strains": [[0.0017, 0.0017], [-0.0017, -0.0017]], "spacing_A": 3.659, "rigid_binding_meV_per_A2": 15.9, "rise_of_second_sheet_by_the_dipole_eV": -0.065, "before_relaxing": {"symbols": ["Se", "Mo", "Se", "Se", "Mo", "Se", "Se", "Mo", "Se", "Se", "Mo", "Se", "Se", "Pt", "Te", "Se", "Pt", "Te", "Se", "Pt", "Te"], "cell": [[6.6269, 0.0, 0.0], [-3.31345, 5.739064, 0.0], [0.0, 0.0, 23.474862]], "positions": [[-0.0, 1.913022, 7.0], [0.0, 0.0, 8.65918], [-0.0, 1.913022, 10.318361], [-1.656725, 4.782553, 7.0], [-1.656725, 2.869532, 8.65918], [-1.656725, 4.782553, 10.318361], [3.31345, 1.913022, 7.0], [3.31345, 0.0, 8.65918], [3.31345, 1.913022, 10.318361], [1.656725, 4.782553, 7.0], [1.656725, 2.869532, 8.65918], [1.656725, 4.782553, 10.318361], [1.414483, 2.083021, 16.474862], [0.31, 3.996042, 15.164918], [-0.794483, 2.083021, 13.747361], [4.727933, 0.17, 16.474862], [3.62345, 2.083021, 15.164918], [2.518967, 0.17, 13.747361], [-1.898967, 3.996043, 16.474862], [0.31, 0.17, 15.164918], [2.518967, 3.996042, 13.747361]]}, "relaxed": {"symbols": ["Se", "Mo", "Se", "Se", "Mo", "Se", "Se", "Mo", "Se", "Se", "Mo", "Se", "Se", "Pt", "Te", "Se", "Pt", "Te", "Se", "Pt", "Te"], "cell": [[6.6269, 0.0, 0.0], [-3.31345, 5.739064, 0.0], [0.0, 0.0, 23.708695]], "positions": [[0.000446, 1.913006, 7.0], [-8.4e-05, -0.000574, 8.657313], [0.005272, 1.912486, 10.310339], [-1.656852, 4.782443, 7.00056], [-1.655888, 2.869092, 8.657912], [-1.65803, 4.779287, 10.317463], [3.313689, 1.91327, 7.000934], [3.312084, 0.000567, 8.657992], [3.315016, 1.913703, 10.321452], [1.656647, 4.7829, 7.00036], [1.657922, 2.870468, 8.657395], [1.652202, 4.785988, 10.314939], [1.413201, 2.08294, 16.708695], [0.309386, 3.996093, 15.394196], [-0.801236, 2.08425, 13.977493], [4.728552, 0.169081, 16.708475], [3.623017, 2.082766, 15.398505], [2.521875, 0.173261, 13.972182], [-1.898471, 3.996708, 16.708243], [0.309914, 0.169623, 15.392895], [2.522039, 3.991195, 13.974077]]}}, "notes_on_the_results": {"warnings": ["One barrier is too near zero for this method to settle the type of alignment."]}, "run_times": ["r²SCAN+rVV10 relaxation of a free sheet in VASP, on 10×10 k-points (3 atoms): 293 s on 16 vCPUs (Intel Xeon).", "r²SCAN and HSE06 bands of a free sheet in VASP, on 18×18 k-points (3 atoms): 258 s on 16 vCPUs (Intel Xeon).", "r²SCAN bands of a free sheet with spin–orbit coupling in VASP, on 36×36 k-points (3 atoms): 449 s on 16 vCPUs (Intel Xeon).", "r²SCAN+rVV10 relaxation of a free sheet in VASP, on 8×8 k-points (3 atoms): 278 s on 16 vCPUs (AMD EPYC).", "r²SCAN and HSE06 bands of a free sheet in VASP, on 12×12 k-points (3 atoms): 87 s on 16 vCPUs (Intel Xeon).", "r²SCAN bands of a free sheet with spin–orbit coupling in VASP, on 24×24 k-points (3 atoms): 518 s on 16 vCPUs (AMD EPYC).", "r²SCAN+rVV10 search for the stack's spacing in VASP, on 4×4 k-points (21 atoms): 576 s on 16 vCPUs (Intel Xeon).", "r²SCAN+rVV10 relaxation of the stack in VASP, on 4×4 k-points (21 atoms): 444 s on 16 vCPUs (Intel Xeon).", "r²SCAN+rVV10 energy and dipole of the stack in VASP, on 4×4 k-points (21 atoms): 247 s on 16 vCPUs (Intel Xeon).", "r²SCAN+rVV10 energy and dipole of the stack's lower sheet in VASP, on 4×4 k-points (12 atoms): 183 s on 16 vCPUs (AMD EPYC).", "r²SCAN+rVV10 energy and dipole of the stack's upper sheet in VASP, on 4×4 k-points (9 atoms): 158 s on 16 vCPUs (AMD EPYC)."]}